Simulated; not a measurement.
{"material": "ZrNi on GaN(000-1)", "family": "contacts to nitride semiconductors", "design": {"semiconductor": "GaN", "face": "(000-1)", "contact": "ZrNi"}, "name": "ZrNi on GaN(000-1)", "semiconductor": "GaN", "semiconductor_face": "(000-1)", "contact": "ZrNi", "contact_structure": "relaxed from COD 2310219", "contact_space_group": "Cmcm", "spin": "none, so any magnetic order is left out", "terminating_element": null, "segregated_element": null, "method": "Periodic cells of alternating semiconductor and contact, each with two interfaces and its own orientation of the contact, which takes the strain. The learned potential PET-MAD chose each cell's endings and arrangement. Our DFT code then relaxed all but the semiconductor's middle in r²SCAN (PAW, 480 eV). A barrier joins r²SCAN's Fermi level to the bulk's HSE06 band edges through the electrostatic potential in that middle, with spin–orbit coupling in the valence edge. It is the named face's, and the interface energy is the mean of that face's and the opposite one's. The interface energy is against the bulk semiconductor and the strained contact, whose strain energy is the learned potential's, at the chemical potentials given, which are in the middle of any range that is left free, and against the pure element for any added atoms. That with no reservoir has each cell at the potentials that favour it least, of those that the two crystals allow. A relaxation has settled once its forces are under 0.12 eV/Å and the next step promises under 0.03 eV, or once they are under 0.35 eV/Å and two steps have gained under 0.03 eV.", "check_against_measurements": {"summary": "This method failed its comparison with measurements on such contacts. Against published electron barriers of 13 contacts on GaN and AlN, it was 1.16 eV off (root mean square), though studies of n-type and p-type layers differ by more than that among themselves. Within one study, the difference between two contacts was 1.00 eV off, which is worse than the 0.42 eV of predicting none. AlGaN₂, BN, most compounds and interface energies are unchecked. That comparison came before the search was made to favour stoichiometric faces, and a rerun of most of its cases was still worse than predicting none. The calculated gaps of GaN and AlN are 3.15 and 5.61 eV, against a measured 3.43 (Liu et al., MRS Proceedings) and 6.02 (Physical Review B 82, 075208, 2010). So these values are this method's, and aren't known to be a real contact's.", "properties": {}}, "notes": ["on this polar face the barrier is rough, as the potential's slope in the semiconductor's middle is followed in a straight line to the face", "every interface is clean and at 0 K; the search lets the outer 3 to 4 Å of each crystal mix, which for a reactive metal can take up most or all of the contact, as that may be only 11 Å thick", "the search is short and can miss the lowest arrangement, and the barriers have no image lowering or band bending", "the k-mesh is shifted to leave out the zone's centre, so states at a band's very edge aren't sampled; a negative barrier means that the Fermi level lies in the band, and its size is rough", "VASP supplied the band edges' small steps from the k-mesh to the true extrema, and the spin–orbit shift", "in choosing the cells, any more or less N than a stoichiometric face has was priced at whichever end of the semiconductor's range of chemical potentials favours it least", "the search could add or remove outer atoms, so the element that meets the contact needn't be the one that usually ends this face"], "caution": "Some of these results are doubtful; see the notes after them.", "electron_barrier_eV": 0.13, "hole_barrier_eV": 3.02, "hse06_band_gap_eV": 3.15, "interface_energy_J_per_m2": -0.45, "interface_energy_with_no_reservoir_J_per_m2": 0.54, "values_are": "means over the cells", "cells_without_a_result": 0, "barrier_standard_error_eV": 0.19, "barrier_standard_error_is": "from the 0.27 eV by which such a contact's cells usually scatter", "chemical_potentials_against_the_elements_eV": {"Ga": -0.65, "N": -0.65, "Zr": -0.46, "Ni": -0.46}, "cells": [{"contact_face": "(110)", "contact_strains_percent": [5.3, 4.7], "area_angstrom2": 70.4, "formula": "Ga72N82Ni24Zr31", "electron_barrier_eV": -0.04, "hole_barrier_eV": 3.2, "interface_energy_J_per_m2": -0.87, "rough_electron_barrier_at_the_opposite_face_eV": 0.98, "k_mesh": [6, 2, 1], "largest_force_eV_per_angstrom": 0.21, "relaxation_settled": true, "thickest_mixed_layer_angstrom": 3.5, "contact_atoms": 55, "contact_atoms_over_3.6_angstrom_from_the_semiconductors": 24, "structure_from_the_learned_potential": {"lattice_angstrom": [[4.783, 2.761, 0.0], [-6.377, 11.045, 0.0], [-0.783, -2.156, 38.39]], "species": ["Zr", "N", "Zr", "Zr", "Ni", "Ni", "Ni", "Ni", "Ni", "Zr", "Zr", "N", "Zr", "N", "Ni", "N", "Zr", "Zr", "Zr", "N", "Zr", "N", "N", "N", "N", "Ga", "N", "Ga", "Ga", "Ga", "N", "N", "Ga", "Ga", "N", "N", "N", "N", "Ga", "Ga", "Ga", "N", "N", "Ga", "Ga", "Ga", "Ga", "N", "N", "N", "N", "N", "Ga", "N", "Ga", "Ga", "Ga", "Ga", "Ga", "Ga", "Ga", "Ga", "Ga", "Ga", "N", "N", "N", "N", "N", "N", "N", "N", "Ga", "Ga", "Ga", "Ga", "Ga", "Ga", "Ga", "Ga", "N", "N", "N", "N", "N", "N", "N", "N", "Ga", "Ga", "Ga", "Ga", "Ga", "Ga", "Ga", "Ga", "N", "N", "N", "N", "N", "N", "N", "N", "Ga", "Ga", "Ga", "Ga", "Ga", "Ga", "Ga", "Ga", "N", "N", "N", "N", "N", "N", "N", "N", "Ga", "Ga", "Ga", "Ga", "Ga", "Ga", "Ga", "Ga", "N", "N", "N", "N", "N", "N", "N", "N", "Ga", "Ga", "Ga", "Ga", "Ga", "Ga", "Ga", "Ga", "N", "N", "N", "N", "N", "N", "N", "N", "Ga", "Ga", "Ga", "Ga", "Ga", "Ga", "Ga", "Ga", "N", "N", "N", "N", "N", "N", "N", "N", "Zr", "Zr", "Zr", "Zr", "Zr", "Zr", "N", "N", "Ni", "Ni", "Ni", "Ni", "Ni", "Ni", "Zr", "Zr", "Zr", "Zr", "Zr", "Zr", "Ni", "Ni", "Ni", "Ni", "Ni", "Ni", "Zr", "Zr", "Zr", "Zr", "Zr", "Zr", "Ni", "Ni", "Ni", "Ni", "Ni", "Ni", "Zr", "Zr", "Zr"], "cartesian_positions_angstrom": [[-0.88, 2.688, -16.446], [4.212, 3.294, -16.333], [-3.062, 6.195, -16.417], [-5.256, 10.189, -16.046], [1.297, 3.958, -15.893], [-0.736, 7.607, -15.968], [-3.096, 8.583, -15.535], [-2.61, 11.124, -15.305], [-0.822, 5.152, -15.629], [3.62, 3.455, -14.212], [1.493, 6.417, -14.29], [-1.4, 2.766, -14.168], [-0.417, 9.509, -13.995], [1.356, 8.415, -13.726], [1.848, 1.307, -14.292], [-5.534, 10.747, -13.982], [-3.602, 9.607, -13.312], [0.386, 3.575, -13.506], [-1.637, 6.603, -13.556], [0.133, 5.575, -12.761], [-1.906, 12.176, -12.835], [2.174, 2.615, -12.763], [-1.766, 8.487, -12.663], [-0.187, 11.025, -12.507], [0.083, 3.677, -10.223], [0.046, 5.529, -10.836], [-1.563, 6.442, -10.175], [1.748, 2.674, -10.823], [-1.638, 8.339, -10.746], [-0.042, 11.02, -10.582], [-1.646, 11.957, -10.044], [1.611, 6.441, -10.121], [-1.547, 2.749, -10.415], [-3.194, 5.538, -10.448], [-0.024, 9.161, -10.045], [3.192, 3.69, -10.013], [-3.216, 9.144, -9.989], [1.583, 0.941, -9.996], [-1.567, 13.878, -10.745], [-3.289, 10.973, -10.724], [1.596, 6.437, -8.055], [-3.175, 5.527, -7.517], [-1.565, 2.777, -7.527], [-0.025, 9.209, -8.046], [3.198, 3.654, -8.048], [-3.202, 9.198, -8.048], [1.591, 0.915, -8.062], [-3.198, 11.037, -7.444], [-1.593, 13.802, -7.444], [0.005, 5.516, -7.511], [-1.596, 8.268, -7.462], [-0.024, 11.039, -7.46], [-1.57, 6.458, -8.11], [1.596, 2.763, -7.456], [0.055, 3.684, -8.123], [-1.623, 11.972, -8.076], [-4.789, 8.287, -5.489], [-3.187, 11.045, -5.484], [-3.182, 5.528, -5.506], [-1.595, 8.282, -5.489], [-1.585, 2.768, -5.509], [-0.0, 5.519, -5.506], [0.005, -0.003, -5.487], [1.596, 2.761, -5.486], [-1.595, 11.965, -4.869], [-4.781, 11.968, -4.873], [0.007, 9.2, -4.89], [-3.188, 9.2, -4.878], [1.594, 6.443, -4.907], [-1.588, 6.437, -4.891], [3.188, 3.692, -4.888], [-0.001, 3.683, -4.888], [-1.594, 11.965, -2.917], [-4.783, 11.965, -2.917], [0.0, 9.204, -2.917], [-3.188, 9.204, -2.917], [1.594, 6.443, -2.917], [-1.594, 6.443, -2.917], [3.188, 3.682, -2.917], [0.0, 3.682, -2.917], [-4.783, 8.284, -2.277], [-3.188, 11.045, -2.277], [-3.188, 5.522, -2.277], [-1.594, 8.284, -2.277], [-1.594, 2.761, -2.277], [0.0, 5.522, -2.277], [0.0, 0.0, -2.277], [1.594, 2.761, -2.277], [-4.783, 8.284, -0.32], [-3.188, 11.045, -0.32], [-3.188, 5.522, -0.32], [-1.594, 8.284, -0.32], [-1.594, 2.761, -0.32], [0.0, 5.522, -0.32], [0.0, 0.0, -0.32], [1.594, 2.761, -0.32], [-1.594, 11.965, 0.32], [-4.783, 11.965, 0.32], [0.0, 9.204, 0.32], [-3.188, 9.204, 0.32], [1.594, 6.443, 0.32], [-1.594, 6.443, 0.32], [3.188, 3.682, 0.32], [0.0, 3.682, 0.32], [-1.594, 11.965, 2.277], [-4.783, 11.965, 2.277], [0.0, 9.204, 2.277], [-3.188, 9.204, 2.277], [1.594, 6.443, 2.277], [-1.594, 6.443, 2.277], [3.188, 3.682, 2.277], [0.0, 3.682, 2.277], [-4.783, 8.284, 2.917], [-3.188, 11.045, 2.917], [-3.188, 5.522, 2.917], [-1.594, 8.284, 2.917], [-1.594, 2.761, 2.917], [0.0, 5.522, 2.917], [0.0, 0.0, 2.917], [1.594, 2.761, 2.917], [-4.8, 8.281, 4.849], [-3.192, 11.055, 4.852], [-3.192, 5.519, 4.852], [-1.597, 8.281, 4.852], [-1.582, 2.769, 4.862], [0.012, 5.524, 4.853], [0.001, 0.004, 4.858], [1.604, 2.772, 4.86], [-1.604, 11.973, 5.531], [-4.785, 11.976, 5.522], [-0.004, 9.201, 5.513], [-3.205, 9.206, 5.479], [1.603, 6.442, 5.53], [-1.591, 6.432, 5.498], [3.197, 3.691, 5.533], [0.014, 3.69, 5.534], [-3.248, 9.194, 7.387], [-1.597, 6.415, 7.415], [1.592, 0.935, 7.446], [0.038, 3.708, 7.463], [-0.014, 9.202, 7.445], [1.619, 6.449, 7.463], [3.224, 3.707, 7.466], [-1.609, 11.973, 7.469], [-1.652, 8.266, 8.012], [-3.215, 11.017, 8.097], [1.593, 8.285, 8.117], [-0.028, 11.038, 8.113], [-1.546, 2.787, 8.137], [1.636, 2.775, 8.137], [0.012, 5.553, 8.144], [0.017, 0.018, 8.154], [-1.785, 8.234, 9.88], [-3.253, 10.912, 9.998], [1.54, 8.293, 10.042], [1.682, 2.758, 10.046], [-1.436, 2.856, 10.051], [-0.111, 10.985, 10.057], [0.014, 5.624, 10.067], [-6.327, 11.059, 10.088], [-0.143, 9.124, 10.574], [-1.676, 11.953, 10.675], [1.711, 6.455, 10.802], [0.153, 3.771, 10.807], [-1.63, 6.451, 10.83], [-3.297, 9.116, 10.833], [3.279, 3.764, 10.857], [1.636, 0.96, 10.872], [1.656, 4.632, 12.309], [-2.97, 12.269, 12.412], [-0.852, 8.269, 12.424], [-1.944, 4.987, 12.729], [0.088, 1.534, 12.894], [-4.069, 9.1, 13.063], [-1.457, 2.968, 13.335], [0.913, 7.969, 13.398], [0.134, 6.313, 13.936], [-1.763, 10.321, 13.955], [2.343, 2.776, 14.065], [0.036, 3.873, 14.354], [-4.176, 11.266, 14.48], [-2.141, 7.765, 14.587], [0.439, 9.06, 15.162], [-1.785, 12.738, 15.22], [2.365, 5.207, 15.247], [1.082, 2.049, 16.142], [-1.001, 5.775, 16.111], [-3.075, 9.535, 16.138], [3.483, 3.456, 16.872], [1.368, 7.151, 16.872], [-0.721, 10.871, 16.876], [-3.126, 11.905, 17.449], [1.029, 4.517, 17.519], [-1.039, 8.222, 17.346], [-5.52, 10.473, 18.225], [-1.387, 3.134, 18.121], [-3.464, 6.84, 18.191], [2.203, 2.665, 19.014], [0.015, 6.5, 19.025], [-1.982, 10.079, 19.082], [-0.195, 1.261, 19.817], [-2.399, 5.035, 19.815], [-4.505, 8.677, 19.897], [-2.156, 12.436, 20.278], [2.161, 5.163, 20.26], [0.023, 8.873, 20.414], [-4.531, 10.945, 21.382], [-0.165, 3.79, 20.907], [-2.363, 7.601, 21.17]]}, "structure_relaxed_in_r2scan": {"lattice_angstrom": [[4.783, 2.761, 0.0], [-6.377, 11.045, 0.0], [-0.758, -2.01, 38.27]], "species": ["Zr", "N", "Zr", "Zr", "Ni", "Ni", "Ni", "Ni", "Ni", "Zr", "Zr", "N", "Zr", "N", "Ni", "N", "Zr", "Zr", "Zr", "N", "Zr", "N", "N", "N", "N", "Ga", "N", "Ga", "Ga", "Ga", "N", "N", "Ga", "Ga", "N", "N", "N", "N", "Ga", "Ga", "Ga", "N", "N", "Ga", "Ga", "Ga", "Ga", "N", "N", "N", "N", "N", "Ga", "N", "Ga", "Ga", "Ga", "Ga", "Ga", "Ga", "Ga", "Ga", "Ga", "Ga", "N", "N", "N", "N", "N", "N", "N", "N", "Ga", "Ga", "Ga", "Ga", "Ga", "Ga", "Ga", "Ga", "N", "N", "N", "N", "N", "N", "N", "N", "Ga", "Ga", "Ga", "Ga", "Ga", "Ga", "Ga", "Ga", "N", "N", "N", "N", "N", "N", "N", "N", "Ga", "Ga", "Ga", "Ga", "Ga", "Ga", "Ga", "Ga", "N", "N", "N", "N", "N", "N", "N", "N", "Ga", "Ga", "Ga", "Ga", "Ga", "Ga", "Ga", "Ga", "N", "N", "N", "N", "N", "N", "N", "N", "Ga", "Ga", "Ga", "Ga", "Ga", "Ga", "Ga", "Ga", "N", "N", "N", "N", "N", "N", "N", "N", "Ga", "Ga", "Ga", "Ga", "Ga", "Ga", "Ga", "Ga", "N", "N", "N", "N", "N", "N", "N", "N", "Zr", "Zr", "Zr", "Zr", "Zr", "Zr", "N", "N", "Ni", "Ni", "Ni", "Ni", "Ni", "Ni", "Zr", "Zr", "Zr", "Zr", "Zr", "Zr", "Ni", "Ni", "Ni", "Ni", "Ni", "Ni", "Zr", "Zr", "Zr", "Zr", "Zr", "Zr", "Ni", "Ni", "Ni", "Ni", "Ni", "Ni", "Zr", "Zr", "Zr"], "cartesian_positions_angstrom": [[-0.767, 2.664, -16.494], [4.186, 3.327, -16.298], [-2.924, 6.137, -16.423], [-5.368, 10.166, -15.98], [1.309, 3.951, -15.695], [-0.57, 7.467, -15.723], [-3.152, 8.41, -15.416], [-2.721, 11.071, -15.46], [-0.939, 4.955, -15.243], [3.529, 3.631, -14.097], [1.44, 6.484, -14.045], [-1.397, 3.104, -14.492], [-0.29, 9.452, -13.775], [1.326, 8.339, -12.805], [1.82, 1.4, -14.306], [-5.615, 10.854, -13.933], [-3.606, 9.683, -13.341], [0.27, 3.53, -13.186], [-1.746, 6.625, -13.35], [0.032, 5.548, -12.682], [-1.928, 12.245, -12.827], [2.186, 2.648, -12.712], [-1.819, 8.564, -12.595], [-0.209, 11.134, -12.492], [0.105, 3.669, -10.17], [0.054, 5.537, -10.723], [-1.61, 6.439, -10.168], [1.775, 2.705, -10.723], [-1.651, 8.342, -10.672], [-0.047, 11.023, -10.568], [-1.66, 11.96, -10.029], [1.657, 6.449, -10.132], [-1.519, 2.72, -10.916], [-3.248, 5.503, -10.777], [-0.02, 9.17, -10.032], [3.217, 3.735, -9.99], [-3.239, 9.163, -9.95], [1.598, 0.935, -9.974], [-1.582, 13.89, -10.67], [-3.291, 10.968, -10.719], [1.629, 6.443, -8.168], [-3.176, 5.515, -7.486], [-1.569, 2.792, -7.473], [-0.004, 9.186, -8.084], [3.194, 3.707, -8.078], [-3.206, 9.199, -8.034], [1.59, 0.928, -8.052], [-3.203, 11.04, -7.416], [-1.602, 13.807, -7.43], [0.014, 5.524, -7.528], [-1.597, 8.257, -7.458], [-0.031, 11.03, -7.442], [-1.597, 6.435, -8.164], [1.597, 2.778, -7.444], [0.031, 3.672, -8.179], [-1.63, 11.971, -8.079], [-4.794, 8.276, -5.498], [-3.193, 11.044, -5.483], [-3.181, 5.516, -5.527], [-1.592, 8.268, -5.508], [-1.586, 2.777, -5.523], [0.005, 5.522, -5.552], [-0.005, 0.002, -5.493], [1.59, 2.774, -5.503], [-1.596, 11.966, -4.852], [-4.785, 11.973, -4.857], [0.003, 9.193, -4.868], [-3.189, 9.194, -4.863], [1.592, 6.441, -4.878], [-1.588, 6.431, -4.873], [3.188, 3.695, -4.864], [0.0, 3.695, -4.868], [-1.594, 11.965, -2.917], [-4.783, 11.965, -2.917], [0.0, 9.204, -2.917], [-3.188, 9.204, -2.917], [1.594, 6.443, -2.917], [-1.594, 6.443, -2.917], [3.188, 3.682, -2.917], [0.0, 3.682, -2.917], [-4.783, 8.284, -2.277], [-3.188, 11.045, -2.277], [-3.188, 5.522, -2.277], [-1.594, 8.284, -2.277], [-1.594, 2.761, -2.277], [0.0, 5.522, -2.277], [0.0, 0.0, -2.277], [1.594, 2.761, -2.277], [-4.783, 8.284, -0.32], [-3.188, 11.045, -0.32], [-3.188, 5.522, -0.32], [-1.594, 8.284, -0.32], [-1.594, 2.761, -0.32], [0.0, 5.522, -0.32], [0.0, 0.0, -0.32], [1.594, 2.761, -0.32], [-1.594, 11.965, 0.32], [-4.783, 11.965, 0.32], [0.0, 9.204, 0.32], [-3.188, 9.204, 0.32], [1.594, 6.443, 0.32], [-1.594, 6.443, 0.32], [3.188, 3.682, 0.32], [0.0, 3.682, 0.32], [-1.594, 11.965, 2.277], [-4.783, 11.965, 2.277], [0.0, 9.204, 2.277], [-3.188, 9.204, 2.277], [1.594, 6.443, 2.277], [-1.594, 6.443, 2.277], [3.188, 3.682, 2.277], [0.0, 3.682, 2.277], [-4.783, 8.284, 2.917], [-3.188, 11.045, 2.917], [-3.188, 5.522, 2.917], [-1.594, 8.284, 2.917], [-1.594, 2.761, 2.917], [0.0, 5.522, 2.917], [0.0, 0.0, 2.917], [1.594, 2.761, 2.917], [-4.802, 8.277, 4.861], [-3.193, 11.05, 4.862], [-3.194, 5.516, 4.863], [-1.6, 8.277, 4.863], [-1.583, 2.766, 4.872], [0.011, 5.521, 4.863], [0.0, -0.0, 4.869], [1.603, 2.768, 4.87], [-1.604, 11.968, 5.526], [-4.784, 11.972, 5.513], [-0.006, 9.198, 5.509], [-3.205, 9.202, 5.477], [1.603, 6.44, 5.523], [-1.592, 6.43, 5.493], [3.198, 3.689, 5.522], [0.014, 3.688, 5.525], [-3.249, 9.188, 7.405], [-1.6, 6.41, 7.429], [1.592, 0.927, 7.459], [0.039, 3.705, 7.477], [-0.017, 9.195, 7.462], [1.619, 6.445, 7.478], [3.224, 3.701, 7.475], [-1.611, 11.964, 7.488], [-1.654, 8.259, 8.007], [-3.216, 11.01, 8.091], [1.589, 8.282, 8.105], [-0.027, 11.029, 8.105], [-1.547, 2.782, 8.12], [1.636, 2.77, 8.115], [0.011, 5.551, 8.129], [0.015, 0.009, 8.133], [-1.781, 8.221, 9.894], [-3.258, 10.918, 10.021], [1.532, 8.288, 10.067], [1.693, 2.755, 10.059], [-1.437, 2.845, 10.072], [-0.109, 10.966, 10.085], [0.021, 5.616, 10.09], [-6.327, 11.044, 10.103], [-0.159, 9.101, 10.567], [-1.681, 11.94, 10.649], [1.718, 6.454, 10.777], [0.165, 3.771, 10.779], [-1.638, 6.44, 10.813], [-3.297, 9.109, 10.822], [3.281, 3.763, 10.816], [1.63, 0.957, 10.827], [1.663, 4.609, 12.357], [-2.893, 12.212, 12.488], [-0.948, 8.288, 12.466], [-2.0, 4.956, 12.77], [0.092, 1.46, 12.928], [-4.136, 9.124, 13.113], [-1.386, 2.962, 13.316], [0.857, 8.049, 13.319], [0.197, 6.326, 13.866], [-1.735, 10.373, 14.0], [2.364, 2.79, 14.069], [0.048, 3.886, 14.369], [-4.164, 11.296, 14.549], [-2.181, 7.803, 14.612], [0.478, 9.092, 15.14], [-1.793, 12.768, 15.252], [2.41, 5.257, 15.22], [1.103, 2.076, 16.149], [-0.988, 5.84, 16.059], [-3.101, 9.574, 16.168], [3.518, 3.514, 16.865], [1.385, 7.203, 16.813], [-0.706, 10.886, 16.852], [-3.094, 11.937, 17.493], [1.034, 4.576, 17.416], [-1.043, 8.252, 17.285], [-5.483, 10.471, 18.21], [-1.354, 3.237, 18.044], [-3.463, 6.888, 18.165], [2.19, 2.779, 18.95], [0.031, 6.563, 18.967], [-1.932, 10.087, 19.088], [-0.2, 1.37, 19.617], [-2.314, 5.1, 19.755], [-4.436, 8.72, 19.97], [-2.131, 12.493, 20.183], [2.128, 5.204, 20.136], [0.074, 8.912, 20.406], [-4.531, 11.097, 21.35], [-0.257, 3.806, 20.926], [-2.261, 7.528, 21.192]]}}, {"contact_face": "(010)", "contact_strains_percent": [6.3, 0.4], "area_angstrom2": 70.4, "formula": "Ga62N69Ni30Zr37", "electron_barrier_eV": 0.31, "hole_barrier_eV": 2.85, "interface_energy_J_per_m2": -0.04, "rough_electron_barrier_at_the_opposite_face_eV": 0.54, "depth_of_the_deepest_atom_whose_bonding_differs_from_the_bulks_angstrom": 5.5, "k_mesh": [6, 2, 1], "largest_force_eV_per_angstrom": 0.064, "relaxation_settled": true, "thickest_mixed_layer_angstrom": 2.4, "contact_atoms": 67, "contact_atoms_over_3.6_angstrom_from_the_semiconductors": 40, "structure_from_the_learned_potential": {"lattice_angstrom": [[4.783, 2.761, 0.0], [-6.377, 11.045, 0.0], [-1.371, -0.757, 38.033]], "species": ["Ni", "Ni", "Ni", "Ni", "Ni", "Zr", "Zr", "Zr", "Zr", "Zr", "N", "N", "Zr", "N", "Zr", "N", "N", "Zr", "N", "Zr", "Zr", "Zr", "N", "Ga", "N", "N", "Ga", "N", "N", "Ga", "Ga", "N", "Ga", "N", "Ga", "Ga", "Ga", "Ga", "Ga", "Ga", "Ga", "Ga", "Ga", "Ga", "N", "N", "N", "N", "N", "N", "N", "N", "Ga", "Ga", "Ga", "Ga", "Ga", "Ga", "Ga", "Ga", "N", "N", "N", "N", "N", "N", "N", "N", "Ga", "Ga", "Ga", "Ga", "Ga", "Ga", "Ga", "Ga", "N", "N", "N", "N", "N", "N", "N", "N", "Ga", "Ga", "Ga", "Ga", "Ga", "Ga", "Ga", "Ga", "N", "N", "N", "N", "N", "N", "N", "N", "Ga", "Ga", "Ga", "Ga", "Ga", "Ga", "Ga", "Ga", "N", "N", "N", "N", "N", "N", "N", "N", "Ga", "Ga", "Ga", "Ga", "Ga", "Ga", "Ga", "Ga", "N", "N", "N", "N", "N", "N", "N", "N", "Ga", "Ga", "Ga", "Ga", "Ga", "Ga", "Ga", "Zr", "N", "N", "N", "N", "N", "N", "N", "N", "Zr", "Zr", "Zr", "Zr", "Zr", "Ni", "Ni", "Ni", "Ni", "Ni", "Ni", "Ni", "Ni", "Ni", "Ni", "Zr", "Zr", "Zr", "Zr", "Zr", "Zr", "Zr", "Zr", "Zr", "Zr", "Ni", "Ni", "Ni", "Ni", "Ni", "Ni", "Ni", "Ni", "Ni", "Ni", "Zr", "Zr", "Zr", "Zr", "Zr", "Zr", "Zr", "Zr", "Zr", "Zr", "Ni", "Ni", "Ni", "Ni", "Ni"], "cartesian_positions_angstrom": [[-5.277, 10.368, -13.74], [1.242, 8.234, -13.572], [2.676, 3.332, -13.588], [-2.207, 9.22, -13.494], [-0.106, 4.43, -13.509], [-2.96, 11.756, -13.184], [-1.26, 6.81, -12.996], [2.291, 5.954, -13.09], [0.396, 1.888, -13.08], [-4.532, 7.749, -12.866], [-3.83, 9.78, -12.357], [-2.468, 11.868, -11.081], [-5.538, 10.275, -11.059], [0.575, 1.373, -11.05], [0.968, 7.956, -10.874], [-0.768, 6.697, -10.795], [2.006, 6.018, -10.936], [0.275, 4.844, -10.946], [-0.156, 10.113, -10.796], [-2.257, 9.763, -10.74], [-1.202, 2.033, -10.079], [-3.978, 12.673, -9.944], [-4.284, 10.638, -9.365], [-1.532, 6.856, -8.852], [-3.223, 5.901, -8.984], [-1.727, 8.809, -8.744], [-0.019, 9.851, -8.748], [3.711, 2.92, -8.943], [-0.194, 5.898, -7.671], [-0.223, 4.001, -8.329], [1.497, 7.104, -7.687], [-1.771, 2.914, -7.598], [-3.193, 9.795, -7.809], [-4.746, 8.545, -7.541], [2.282, 3.756, -7.795], [-1.062, 13.216, -7.881], [-4.823, 8.284, -5.609], [-3.152, 11.05, -5.645], [-3.229, 5.459, -5.59], [-1.624, 8.28, -5.176], [-1.593, 2.784, -5.537], [-0.05, 5.572, -5.591], [0.082, -0.001, -5.525], [1.637, 2.804, -5.519], [-1.589, 11.948, -4.87], [-4.719, 12.007, -4.896], [-0.016, 9.206, -4.912], [-3.229, 9.177, -4.866], [1.567, 6.381, -4.843], [-1.645, 6.427, -4.896], [3.261, 3.708, -4.888], [-0.006, 3.724, -4.947], [-1.594, 11.965, -2.917], [-4.783, 11.965, -2.917], [0.0, 9.204, -2.917], [-3.188, 9.204, -2.917], [1.594, 6.443, -2.917], [-1.594, 6.443, -2.917], [3.188, 3.682, -2.917], [0.0, 3.682, -2.917], [-4.783, 8.284, -2.277], [-3.188, 11.045, -2.277], [-3.188, 5.522, -2.277], [-1.594, 8.284, -2.277], [-1.594, 2.761, -2.277], [0.0, 5.522, -2.277], [0.0, 0.0, -2.277], [1.594, 2.761, -2.277], [-4.783, 8.284, -0.32], [-3.188, 11.045, -0.32], [-3.188, 5.522, -0.32], [-1.594, 8.284, -0.32], [-1.594, 2.761, -0.32], [0.0, 5.522, -0.32], [0.0, 0.0, -0.32], [1.594, 2.761, -0.32], [-1.594, 11.965, 0.32], [-4.783, 11.965, 0.32], [0.0, 9.204, 0.32], [-3.188, 9.204, 0.32], [1.594, 6.443, 0.32], [-1.594, 6.443, 0.32], [3.188, 3.682, 0.32], [0.0, 3.682, 0.32], [-1.594, 11.965, 2.277], [-4.783, 11.965, 2.277], [0.0, 9.204, 2.277], [-3.188, 9.204, 2.277], [1.594, 6.443, 2.277], [-1.594, 6.443, 2.277], [3.188, 3.682, 2.277], [0.0, 3.682, 2.277], [-4.783, 8.284, 2.917], [-3.188, 11.045, 2.917], [-3.188, 5.522, 2.917], [-1.594, 8.284, 2.917], [-1.594, 2.761, 2.917], [0.0, 5.522, 2.917], [0.0, 0.0, 2.917], [1.594, 2.761, 2.917], [-4.786, 8.293, 4.853], [-3.184, 11.058, 4.857], [-3.183, 5.513, 4.852], [-1.595, 8.279, 4.851], [-1.596, 2.766, 4.867], [0.003, 5.519, 4.86], [0.002, 0.007, 4.862], [1.592, 2.77, 4.864], [-1.594, 11.974, 5.536], [-4.777, 11.97, 5.523], [0.002, 9.207, 5.479], [-3.189, 9.214, 5.5], [1.588, 6.442, 5.528], [-1.595, 6.439, 5.507], [3.192, 3.682, 5.522], [-0.003, 3.682, 5.529], [0.022, 9.196, 7.389], [-1.593, 6.414, 7.436], [-3.184, 9.223, 7.418], [3.191, 3.693, 7.456], [-4.771, 11.98, 7.452], [-0.022, 3.692, 7.473], [1.567, 6.433, 7.476], [-1.59, 11.989, 7.474], [-1.588, 8.293, 8.033], [-4.766, 8.273, 8.067], [1.593, 2.766, 8.112], [1.582, 8.292, 8.107], [0.023, 0.028, 8.137], [3.166, 5.517, 8.12], [-0.023, 5.522, 8.158], [-3.181, 11.041, 8.178], [-1.526, 8.25, 9.916], [-4.712, 8.154, 9.961], [1.562, 2.847, 10.028], [-3.197, 5.558, 10.048], [0.057, 0.116, 10.076], [3.118, 5.507, 10.055], [-0.062, 5.523, 10.138], [-3.127, 10.991, 10.327], [-0.059, 3.657, 10.687], [-1.402, 12.076, 10.73], [1.558, 6.474, 10.695], [3.195, 3.659, 10.745], [-1.635, 6.492, 10.732], [-0.045, 9.168, 10.792], [-3.178, 8.974, 10.874], [1.588, 1.071, 10.948], [-2.045, 7.737, 12.594], [3.133, 2.33, 12.6], [-5.052, 9.118, 12.632], [-0.166, 2.995, 12.742], [1.389, 6.914, 12.79], [0.143, 9.294, 12.91], [1.088, 0.629, 12.994], [-2.689, 10.513, 13.318], [-0.873, 5.441, 13.446], [2.053, 4.498, 13.49], [-3.543, 8.456, 14.677], [-1.696, 12.553, 14.657], [-0.353, 7.496, 14.752], [1.506, 2.474, 14.798], [-1.78, 3.594, 14.871], [-1.089, 9.896, 15.24], [-4.146, 11.104, 15.289], [-2.7, 6.055, 15.315], [3.883, 3.922, 15.349], [0.578, 4.988, 15.446], [-1.788, 3.622, 17.535], [1.42, 2.49, 17.516], [-3.463, 8.512, 17.425], [-0.235, 7.506, 17.478], [-1.791, 12.456, 17.439], [-2.587, 6.087, 18.008], [0.622, 5.009, 18.091], [-4.145, 11.027, 18.018], [-1.135, 9.948, 17.99], [3.788, 3.888, 18.042], [1.435, 6.948, 19.626], [-0.186, 3.073, 19.615], [-5.054, 9.099, 19.566], [-1.878, 8.007, 19.596], [3.032, 1.918, 19.598], [0.54, 9.383, 20.123], [-0.97, 5.608, 20.152], [0.584, 0.564, 20.134], [-2.643, 10.442, 20.148], [2.222, 4.445, 20.171], [1.485, 7.018, 22.282], [-0.126, 3.134, 22.296], [-5.047, 9.056, 22.216], [-1.868, 7.953, 22.377], [2.932, 1.896, 22.31], [0.464, 9.394, 22.862], [-0.882, 5.592, 22.872], [0.486, 0.561, 22.799], [-2.647, 10.379, 22.905], [2.345, 4.482, 22.801]]}, "structure_relaxed_in_r2scan": {"lattice_angstrom": [[4.783, 2.761, 0.0], [-6.377, 11.045, 0.0], [-1.351, -0.766, 37.947]], "species": ["Ni", "Ni", "Ni", "Ni", "Ni", "Zr", "Zr", "Zr", "Zr", "Zr", "N", "N", "Zr", "N", "Zr", "N", "N", "Zr", "N", "Zr", "Zr", "Zr", "N", "Ga", "N", "N", "Ga", "N", "N", "Ga", "Ga", "N", "Ga", "N", "Ga", "Ga", "Ga", "Ga", "Ga", "Ga", "Ga", "Ga", "Ga", "Ga", "N", "N", "N", "N", "N", "N", "N", "N", "Ga", "Ga", "Ga", "Ga", "Ga", "Ga", "Ga", "Ga", "N", "N", "N", "N", "N", "N", "N", "N", "Ga", "Ga", "Ga", "Ga", "Ga", "Ga", "Ga", "Ga", "N", "N", "N", "N", "N", "N", "N", "N", "Ga", "Ga", "Ga", "Ga", "Ga", "Ga", "Ga", "Ga", "N", "N", "N", "N", "N", "N", "N", "N", "Ga", "Ga", "Ga", "Ga", "Ga", "Ga", "Ga", "Ga", "N", "N", "N", "N", "N", "N", "N", "N", "Ga", "Ga", "Ga", "Ga", "Ga", "Ga", "Ga", "Ga", "N", "N", "N", "N", "N", "N", "N", "N", "Ga", "Ga", "Ga", "Ga", "Ga", "Ga", "Ga", "Zr", "N", "N", "N", "N", "N", "N", "N", "N", "Zr", "Zr", "Zr", "Zr", "Zr", "Ni", "Ni", "Ni", "Ni", "Ni", "Ni", "Ni", "Ni", "Ni", "Ni", "Zr", "Zr", "Zr", "Zr", "Zr", "Zr", "Zr", "Zr", "Zr", "Zr", "Ni", "Ni", "Ni", "Ni", "Ni", "Ni", "Ni", "Ni", "Ni", "Ni", "Zr", "Zr", "Zr", "Zr", "Zr", "Zr", "Zr", "Zr", "Zr", "Zr", "Ni", "Ni", "Ni", "Ni", "Ni"], "cartesian_positions_angstrom": [[-5.265, 10.443, -13.652], [1.103, 8.254, -13.484], [2.758, 3.386, -13.523], [-2.148, 9.218, -13.396], [-0.116, 4.456, -13.49], [-2.944, 11.797, -13.115], [-1.36, 6.703, -12.913], [2.284, 6.015, -13.049], [0.422, 1.967, -13.03], [-4.536, 7.834, -12.755], [-3.84, 9.857, -12.26], [-2.362, 11.906, -11.046], [-5.565, 10.48, -11.002], [0.691, 1.657, -10.949], [0.848, 7.936, -10.833], [-0.785, 6.58, -10.726], [1.985, 6.046, -10.89], [0.348, 4.746, -10.906], [-0.144, 10.043, -10.713], [-2.288, 9.811, -10.691], [-1.236, 2.084, -10.141], [-3.858, 12.743, -9.887], [-4.193, 10.682, -9.331], [-1.576, 6.819, -8.844], [-3.254, 5.834, -8.936], [-1.748, 8.779, -8.658], [-0.032, 9.829, -8.713], [3.913, 2.966, -8.991], [-0.208, 5.915, -7.601], [-0.334, 4.062, -8.338], [1.455, 7.08, -7.67], [-1.804, 2.924, -7.558], [-3.198, 9.771, -7.787], [-4.784, 8.57, -7.522], [2.273, 3.787, -7.884], [-1.017, 13.237, -7.876], [-4.838, 8.295, -5.598], [-3.152, 11.05, -5.636], [-3.23, 5.455, -5.576], [-1.626, 8.282, -5.218], [-1.597, 2.78, -5.539], [-0.052, 5.574, -5.584], [0.082, 0.009, -5.545], [1.663, 2.806, -5.567], [-1.595, 11.958, -4.85], [-4.716, 12.012, -4.881], [-0.02, 9.211, -4.901], [-3.23, 9.175, -4.853], [1.565, 6.377, -4.816], [-1.649, 6.434, -4.878], [3.267, 3.711, -4.872], [0.002, 3.718, -4.942], [-1.594, 11.965, -2.917], [-4.783, 11.965, -2.917], [0.0, 9.204, -2.917], [-3.188, 9.204, -2.917], [1.594, 6.443, -2.917], [-1.594, 6.443, -2.917], [3.188, 3.682, -2.917], [0.0, 3.682, -2.917], [-4.783, 8.284, -2.277], [-3.188, 11.045, -2.277], [-3.188, 5.522, -2.277], [-1.594, 8.284, -2.277], [-1.594, 2.761, -2.277], [0.0, 5.522, -2.277], [0.0, 0.0, -2.277], [1.594, 2.761, -2.277], [-4.783, 8.284, -0.32], [-3.188, 11.045, -0.32], [-3.188, 5.522, -0.32], [-1.594, 8.284, -0.32], [-1.594, 2.761, -0.32], [0.0, 5.522, -0.32], [0.0, 0.0, -0.32], [1.594, 2.761, -0.32], [-1.594, 11.965, 0.32], [-4.783, 11.965, 0.32], [0.0, 9.204, 0.32], [-3.188, 9.204, 0.32], [1.594, 6.443, 0.32], [-1.594, 6.443, 0.32], [3.188, 3.682, 0.32], [0.0, 3.682, 0.32], [-1.594, 11.965, 2.277], [-4.783, 11.965, 2.277], [0.0, 9.204, 2.277], [-3.188, 9.204, 2.277], [1.594, 6.443, 2.277], [-1.594, 6.443, 2.277], [3.188, 3.682, 2.277], [0.0, 3.682, 2.277], [-4.783, 8.284, 2.917], [-3.188, 11.045, 2.917], [-3.188, 5.522, 2.917], [-1.594, 8.284, 2.917], [-1.594, 2.761, 2.917], [0.0, 5.522, 2.917], [0.0, 0.0, 2.917], [1.594, 2.761, 2.917], [-4.789, 8.293, 4.868], [-3.185, 11.056, 4.866], [-3.185, 5.509, 4.86], [-1.6, 8.279, 4.863], [-1.597, 2.76, 4.875], [0.003, 5.515, 4.868], [0.004, 0.0, 4.877], [1.594, 2.761, 4.878], [-1.598, 11.969, 5.536], [-4.774, 11.964, 5.526], [0.004, 9.204, 5.466], [-3.19, 9.217, 5.495], [1.59, 6.437, 5.519], [-1.595, 6.435, 5.492], [3.193, 3.68, 5.513], [-0.003, 3.679, 5.518], [0.02, 9.192, 7.394], [-1.594, 6.411, 7.438], [-3.19, 9.234, 7.438], [3.199, 3.686, 7.466], [-4.756, 11.963, 7.485], [-0.017, 3.688, 7.48], [1.571, 6.43, 7.485], [-1.604, 11.974, 7.506], [-1.592, 8.286, 7.995], [-4.769, 8.266, 8.043], [1.594, 2.766, 8.089], [1.585, 8.285, 8.088], [0.021, 0.021, 8.129], [3.171, 5.514, 8.109], [-0.02, 5.518, 8.139], [-3.179, 11.034, 8.216], [-1.548, 8.223, 9.892], [-4.713, 8.132, 9.954], [1.564, 2.846, 10.026], [-3.209, 5.559, 10.06], [0.062, 0.112, 10.095], [3.121, 5.494, 10.066], [-0.072, 5.524, 10.154], [-3.123, 10.989, 10.472], [-0.062, 3.662, 10.683], [-1.358, 12.069, 10.701], [1.561, 6.464, 10.687], [3.188, 3.651, 10.739], [-1.64, 6.487, 10.72], [-0.069, 9.139, 10.742], [-3.174, 8.932, 10.816], [1.572, 1.096, 10.893], [-1.946, 7.869, 12.608], [3.1, 2.337, 12.633], [-5.037, 9.124, 12.625], [-0.17, 3.025, 12.752], [1.387, 6.925, 12.779], [0.295, 9.338, 13.086], [1.02, 0.65, 13.068], [-2.713, 10.604, 13.34], [-0.884, 5.495, 13.448], [2.048, 4.532, 13.497], [-3.501, 8.527, 14.684], [-1.672, 12.574, 14.686], [-0.33, 7.515, 14.785], [1.475, 2.521, 14.816], [-1.782, 3.63, 14.845], [-1.065, 9.955, 15.241], [-4.145, 11.128, 15.294], [-2.712, 6.106, 15.289], [3.897, 3.938, 15.343], [0.573, 5.018, 15.462], [-1.79, 3.663, 17.498], [1.418, 2.505, 17.515], [-3.472, 8.526, 17.428], [-0.246, 7.557, 17.474], [-1.769, 12.517, 17.448], [-2.584, 6.119, 18.008], [0.613, 5.049, 18.104], [-4.094, 11.061, 18.037], [-1.178, 9.994, 18.002], [3.768, 3.928, 18.052], [1.458, 6.984, 19.58], [-0.228, 3.122, 19.571], [-5.048, 9.14, 19.551], [-1.906, 8.043, 19.562], [3.067, 1.954, 19.572], [0.516, 9.407, 20.117], [-0.979, 5.665, 20.146], [0.603, 0.618, 20.126], [-2.637, 10.464, 20.169], [2.222, 4.463, 20.14], [1.463, 7.024, 22.237], [-0.096, 3.186, 22.276], [-5.032, 9.09, 22.232], [-1.89, 7.96, 22.388], [2.959, 1.942, 22.311], [0.432, 9.392, 22.862], [-0.903, 5.604, 22.841], [0.524, 0.625, 22.775], [-2.615, 10.427, 22.903], [2.356, 4.526, 22.77]]}}], "notes_on_the_results": {"notes": ["in cells 1 and 2 one or more of the contact's atoms have at least four N neighbours, as in their nitride, which the mixed layer's thickness can miss; the barrier is that of this reacted interface", "in cells 1 and 2 the two interfaces together hold much more N than the semiconductor's formula gives, as the search could add and remove atoms; a real contact with less N to draw on could have another barrier", "at electron barriers under 0.29 eV the Fermi level is inside r²SCAN's own conduction band, whose electrons may hold the barrier up", "in all of its cells the two crystals have mixed, so the interface isn't abrupt: the barrier there is that of the mixed layer found, and not of the contact's own crystal and face, and the interface energy includes the heat of that reaction, as far as this thin cell and short search let it go", "the search could add or remove atoms at the chemical potentials given, as if from a reservoir, and the interface energy includes what that gained; had the two crystals been their only source, with pure elements left over, the same cells would give 0.54 J/m², or less if those elements reacted in turn"]}, "run_times": ["structure search with the learned potential PET-MAD, 3 runs (167 to 209 atoms): 976 to 1,257 s each on 16 vCPUs (AMD EPYC).", "r²SCAN relaxation in our DFT code, 2 runs (198 to 209 atoms): 705 to 854 s each on 16 vCPUs (AMD EPYC).", "r²SCAN single point in our DFT code (209 atoms): 2,845 s on 16 vCPUs (AMD EPYC).", "r²SCAN single point in our DFT code (198 atoms): 322 s on 16 vCPUs (AMD EPYC)."]}